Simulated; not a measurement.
{"formula": "Na2AgScF6", "space_group": "R3", "property": "spin–orbit splittings at the band edges", "method": {"name": "r²SCAN with spin–orbit coupling", "program": "dft", "known_error": "In our tests on 11 semiconductors with no atom heavier than tellurium, r²SCAN's split-off energies were typically 5% under the measured ones (in Carrier and Wei, arXiv:cond-mat/0403409), while its gaps are usually too narrow, and its spin splittings have had only one test against measurement (Sakano et al., arXiv:1205.3005)."}, "notes": ["The bands, and so the gap, were made self-consistent with spin–orbit coupling, with no atom moved.", "Coordinates of k are in the reciprocal axes of the conventional cell.", "The remaining notes are on the crystal's structure and ground state.", "r²SCAN puts Cu's and Ag's filled d levels too high, so such a compound's gap is typically 1 to 2 eV too narrow, and can close."], "structure": {"cell": {"a": 5.717, "c": 15.007}, "sites": [["Na", "3a", 0, 0, 0], ["Na", "3a", 0, 0, 0.4879], ["Ag", "3a", 0, 0, 0.2122], ["Sc", "3a", 0, 0, 0.6958], ["F", "9b", 0.0155, 0.7357, 0.608], ["F", "9b", 0.0151, 0.3728, 0.4279]], "relaxed_in": "r²SCAN", "starting_structure": "a calculated one from the Alexandria database"}, "values": {"r²SCAN_gap_without_the_coupling_eV": 3.7, "r²SCAN_gap_with_the_coupling_eV": 3.61, "valence_top_at": "near k = (0.5, −0.08, 0.58)", "conduction_bottom_at": "Γ", "valence_spin_splitting_meV": 23, "valence_spin_splitting_coefficient_α_eV_Å": 0.12, "conduction_spin_splitting_meV": 0, "conduction_spin_splitting_coefficient_α_eV_Å": "under 0.05"}, "ground_state": {"method": "r²SCAN", "program": "dft", "energy_above_hull_meV_per_atom": 23, "magnetic_order": "none"}, "notes_on_the_results": {"notes": ["Without the coupling, neither edge is a threefold level that lies clear of the other bands, so no split-off energy is given.", "Spins at the valence edge: the band's two branches lie 23 meV apart. The edge lies 0.111 Å⁻¹ from the zone-boundary point k = (0.5, 0, 0.5), where time reversal makes them meet, and 7.2 meV higher than the band there. Near that point they part by 2αk, with a linear coefficient α of 0.12 eV Å roughly along [3 3 −1], under 0.05 roughly along [2 −3 0], and next to nothing at right angles to both. The spins keep mostly to one axis, roughly along [1 1 −3]. Their component along it makes up 96% of their squared length, with each direction of k weighted by its splitting squared. But the spin–orbit field that splits the branches keeps less to one axis than the spins do, since they follow it more fully along some axes than along others. The field's share, which is the largest α² over the sum of α² along α's three principal axes, is 91%, and counts as the overall share. Rashba's pattern makes up 28% of the spins' squared length, with the same weights.", "Spins at the conduction edge: the band's two branches lie within 1 meV of each other. Near Γ they have no splitting that is linear in k, or one with a coefficient under 0.05 eV Å."]}, "run_times": {"this_property": ["r²SCAN+SOC single point with band energies (10 atoms, 4×4×4 k-mesh, with a search for the band edges over many further k-points): 26 s on 16 vCPUs (Intel Xeon)."]}}